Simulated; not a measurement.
{"formula": "NaCa4(BO3)3", "space_group": "Ama2", "property": "band gap", "method": {"name": "HSE06, without phonons or spin–orbit coupling, but for the values that name the coupling", "program": "dft"}, "notes": ["Coordinates of k are in the reciprocal axes of the conventional cell."], "structure": {"cell": {"a": 10.655, "b": 11.205, "c": 6.469}, "sites": [["Na", "4b", 0.25, 0.0727, 0.0051], ["Ca", "4a", 0, 0, 0.4318], ["Ca", "4b", 0.25, 0.3497, 0.205], ["Ca", "8c", 0.0282, 0.2861, 0.5719], ["B", "4a", 0, 0, 0.8558], ["B", "4b", 0.25, 0.1217, 0.4189], ["B", "4b", 0.25, 0.3286, 0.7792], ["O", "4a", 0, 0, 0.0672], ["O", "4b", 0.25, 0.0458, 0.5828], ["O", "4b", 0.25, 0.3602, 0.5744], ["O", "8c", 0.0284, 0.3964, 0.2506], ["O", "8c", 0.1389, 0.161, 0.3255], ["O", "8c", 0.1386, 0.3107, 0.885]], "relaxed_in": "r²SCAN", "starting_structure": "a measured one from the Crystallography Open Database"}, "values": {"band_gap_eV": 5.91, "gap_type": "direct", "valence_top_at": "Γ", "conduction_bottom_at": "Γ", "least_direct_gap_eV": 5.91, "band_gap_with_spin_orbit_eV": 5.91}, "ground_state": {"method": "r²SCAN", "program": "dft", "energy_above_hull_meV_per_atom": 3, "band_gap_eV": 4.86, "magnetic_order": "none"}, "notes_on_the_results": {"notes": ["The valence bands are as high at the zone-boundary point k = (0, 1, 0), to within 0.01 eV.", "Spin–orbit coupling doesn't change the gap in r²SCAN on this structure, and so is taken not to change HSE06's."], "on_the_method": {"known_error": "In our tests on crystals other than halides to which it gave 4 to 6 eV, HSE06 missed 14 measured band gaps by 0.4 eV on average, nearly always too narrow, and 28 edges of absorption by as much, either way."}}, "run_times": {"this_property": ["HSE06 single point with band energies (34 atoms, 18 k-points, bands at 4 k-points): 44 s on 16 vCPUs (AMD EPYC).", "r²SCAN+SOC single point with band energies (34 atoms, 24 k-points, with a search for the band edges over many further k-points): 2.2 min on 16 vCPUs (AMD EPYC).", "Together these used 47 vCPU-minutes.", "Of these, the runs added for a study of the band edges with spin–orbit coupling (methods run: r²SCAN+SOC) used 36 vCPU-minutes.", "A calculation may also rest on runs that weren't added for it."]}}